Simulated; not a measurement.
{"formula": "C9H9ClO", "space_group": "Fdd2", "property": "spin–orbit splittings at the band edges", "method": {"name": "r²SCAN with spin–orbit coupling", "program": "dft", "known_error": "In our tests on 11 semiconductors with no atom heavier than tellurium, r²SCAN's split-off energies were typically 5% under the measured ones (in Carrier and Wei, arXiv:cond-mat/0403409), while its gaps are usually too narrow, and its spin splittings have had only one test against measurement (Sakano et al., arXiv:1205.3005)."}, "notes": ["The bands, and so the gap, were made self-consistent with spin–orbit coupling, with no atom moved.", "The remaining notes are on the crystal's structure and ground state.", "In a crystal of molecules, the gap in r²SCAN+rVV10 was typically 35 to 45% narrower than by G₀W₀ in our tests."], "values": {"r²SCAN_gap_without_the_coupling_eV": 3.15, "r²SCAN_gap_with_the_coupling_eV": 3.15, "valence_top_at": "Γ", "conduction_bottom_at": "Γ", "valence_spin_splitting_meV": 0, "valence_spin_splitting_coefficient_α_eV_Å": "under 0.05", "conduction_spin_splitting_meV": 0, "conduction_spin_splitting_coefficient_α_eV_Å": "under 0.05"}, "structure": {"cell": {"a": 18.364, "b": 44.989, "c": 3.807}, "sites": [["C", "16b", 0.0411, 0.1872, 0], ["C", "16b", 0.0547, 0.2166, 0.9169], ["C", "16b", 0.0745, 0.1338, 0.0167], ["C", "16b", 0.079, 0.4522, 0.9159], ["C", "16b", 0.0914, 0.165, 0.9166], ["C", "16b", 0.0937, 0.4227, 0.9974], ["C", "16b", 0.0973, 0.0786, 0.9879], ["C", "16b", 0.1199, 0.2237, 0.7512], ["C", "16b", 0.1242, 0.3595, 0.1573], ["H", "16b", 0.0088, 0.319, 0.6343], ["H", "16b", 0.0157, 0.2338, 0.9807], ["H", "16b", 0.029, 0.4584, 0.7843], ["H", "16b", 0.0451, 0.0746, 0.8585], ["H", "16b", 0.0539, 0.4059, 0.9264], ["H", "16b", 0.072, 0.3635, 0.2893], ["H", "16b", 0.0887, 0.0756, 0.2693], ["H", "16b", 0.1142, 0.3117, 0.1487], ["H", "16b", 0.1116, 0.362, 0.8787], ["O", "16b", 0.0199, 0.1283, 0.1904], ["Cl", "16b", 0.113, 0.0105, 0.3916]], "relaxed_in": "r²SCAN+rVV10", "starting_structure": "a measured one from the Crystallography Open Database"}, "ground_state": {"method": "r²SCAN+rVV10", "program": "dft", "energy_above_hull_meV_per_atom": 173, "magnetic_order": "none"}, "notes_on_the_results": {"notes": ["Without the coupling, neither edge is a threefold level that lies clear of the other bands, so no split-off energy is given.", "Spins at the valence edge: the band's two branches lie within 1 meV of each other. Near Γ they have no splitting that is linear in k, or one with a coefficient under 0.05 eV Å.", "Spins at the conduction edge: the band's two branches lie within 1 meV of each other. Near Γ they have no splitting that is linear in k, or one with a coefficient under 0.05 eV Å.", "The remaining notes are on the crystal's structure and ground state.", "Its volume ends 6% smaller than in the measured structure from which it began. The calculation leaves out thermal and zero-point expansion."]}, "run_times": {"this_property": ["r²SCAN single point, 2 runs (80 atoms): 17 s (36 k-points) and 35 s (60 k-points) on 16 vCPUs (AMD EPYC).", "r²SCAN single point with band energies, 2 runs (80 atoms, 36 k-points): 34 s (bands at 20 k-points) and 68 s (bands at 55 k-points) on 16 vCPUs (AMD EPYC).", "r²SCAN+SOC single point with band energies (80 atoms, 36 k-points, with a search for the band edges over many further k-points): 2.2 min on 16 vCPUs (AMD EPYC).", "Together these used 77 vCPU-minutes."]}}